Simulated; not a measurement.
{"formula": "MgNiIr4Ga2", "space_group": "P4/mmm", "property": "magnetic ground state among collinear orders", "method": {"name": "r²SCAN", "program": "dft", "known_error": "On metals of V to Ni other than oxides and halides in our tests, it told rightly whether a magnet has a net moment or is an antiferromagnet in 82 of 96, made strong magnets' net moments 14% too large on average, and gave moments to 13 of 22 that have no magnetic order. Its competing phases and elements may have used any of our builds. Put on one zero, their energies agreed within 0.13 meV per atom in nine of ten, but about one magnetic run in fifty ended in another state."}, "notes": ["The moments are spins alone, and a site's is that within a sphere whose radius is about 0.4 of its atom's shortest bond.", "The values with spin–orbit coupling rest on a further run, with no atom moved and the spins started along c. All the others leave it out.", "Moments that are too large can reverse the polarisation's sign, as they do in iron.", "In our tests r²SCAN made most magnetic metals' net moments too large, a few by over half. A weak moment can be several times too large, and even a large one may not be real."], "caution": "Some of these results are doubtful; see the notes after them.", "values": {"magnetic_order": "ferromagnetic", "kind_of_order_is_decided_in_this_method": true, "net_moment_μB_per_formula_unit": 2.02, "magnetisation_T": 0.22, "site_moments_μB": {"Ni": 1.16, "Ir": 0.24}, "spin_polarisation_at_fermi_level_percent": -21, "with_spin_orbit": {"sizes_of_spin_moments_μB": {"Ni": 1.14, "Ir": 0.24}, "net_spin_moment_μB_per_formula_unit": 2.05}, "without_it_on_the_same_k_points": {"sizes_of_spin_moments_μB": {"Ni": 1.19, "Ir": 0.26}, "net_spin_moment_μB_per_formula_unit": 2.17}, "list_of_orders": [{"order": "parallel spins", "energy_meV_per_magnetic_atom": 0}, {"order": "spins opposed in none of the Ni–Ni pairs at 4.25 Å and 1/6 at 6.02 Å", "energy_meV_per_magnetic_atom": 17.2}, {"order": "spins opposed in none of the Ni–Ni pairs at 4.25 Å and 1/3 at 6.02 Å", "energy_meV_per_magnetic_atom": 22}, {"order": "spins opposed in all of the Ni–Ni pairs at 4.25 Å and none at 6.02 Å", "energy_meV_per_magnetic_atom": 34}]}, "structure": {"cell": {"a": 4.252, "c": 6.024}, "sites": [["Mg", "1a", 0, 0, 0], ["Ni", "1d", 0.5, 0.5, 0.5], ["Ir", "4i", 0, 0.5, 0.2597], ["Ga", "1b", 0, 0, 0.5], ["Ga", "1c", 0.5, 0.5, 0]], "relaxed_in": "r²SCAN", "starting_structure": "a calculated one from the Open Quantum Materials Database"}, "ground_state": {"method": "r²SCAN", "program": "dft", "energy_above_hull_meV_per_atom": 27}, "notes_on_the_results": {"notes": ["By their coarse meshes of k-points, the list's energies can be several meV off.", "The polarisation is averaged over about 0.1 eV, and is negative since it favours the minority spin.", "This is the lowest state found from eight collinear starts. The list's distances and energies, per Ni, are from rougher runs with fewer k-points, on the structure relaxed from parallel spins. With the full k-points, and relaxed only where that promised a gain, the best other state of short period (spins opposed in none of the pairs at 4.25 Å and 1/3 at 6.02 Å) lies 26 meV per Ni higher. An order that turns over less often, as with two layers up and two down, or unevenly, as with one spin in four, lies closer to parallel spins, at +17.2 meV per Ni in the rougher runs, but isn't counted as the best other state. The list leaves out further states, from +51 up."]}}